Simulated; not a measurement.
{"material": "amorphous Ge₇₃Si₁₁Zn₁₀Ti₆ oxide", "nominal_atomic_percent": {"Ge": 25.17, "O": 65.52, "Si": 3.79, "Ti": 2.07, "Zn": 3.45}, "how_its_cells_were_made": "The learned potential PET-MAD-S 1.6 cooled 6 melts of about 100 atoms (starting temperature 3200 to 3900 K) at 71 to 85 K/ps, with its pressure corrected to DFT's, to 45% of their starting temperature, and then to 300 K in a few ps. VASP, in r²SCAN+rVV10 without spin, then relaxed each glass's atoms and volume at 0 K. Springs kept the hot anions from pairing. So fast a quench leaves more disorder than a real glass has, and the composition may really crystallise or unmix.", "cell": "Number 2 of 6. One cell's values scatter about the glass's.", "atoms_in_the_cell": {"Ge": 25, "O": 66, "Si": 4, "Ti": 2, "Zn": 4}, "structure": {"method": "A learned potential's quench, last relaxed in r²SCAN+rVV10 by our DFT code.", "cubic_cell_side_angstrom": 11.326, "positions_angstrom": {"Ge": [[3.43, 7.63, 4.91], [3.2, 9.15, 0.28], [2.9, 3.7, 11.2], [5.8, 8.44, 10.19], [6.72, 5.24, 2.92], [9.12, 10.58, 6.73], [2.31, 1.42, 3.87], [7.35, 3.52, 0.49], [9.43, 5.09, 6.62], [5.2, 5.37, 9.98], [8.11, 7.16, 5.04], [1.98, 0.88, 0.73], [6.34, 0.33, 5.55], [4.82, 2.99, 2.02], [10.48, 11.22, 11.32], [7.0, 6.83, 7.91], [4.55, 2.89, 4.86], [2.21, 10.22, 5.59], [7.85, 10.4, 9.66], [5.63, 1.11, 8.37], [0.78, 6.77, 3.52], [9.93, 6.21, 9.44], [6.98, 9.65, 3.33], [0.66, 0.26, 7.89], [0.41, 8.87, 10.04]], "O": [[3.29, 1.69, 5.41], [8.33, 6.83, 9.11], [7.98, 8.25, 3.69], [10.38, 5.03, 8.14], [9.17, 0.19, 10.15], [2.26, 10.99, 4.04], [3.69, 7.97, 1.48], [10.08, 5.51, 11.02], [7.78, 5.11, 7.12], [6.15, 2.35, 1.11], [6.47, 4.31, 10.52], [5.59, 3.94, 3.35], [3.61, 4.62, 9.88], [8.07, 0.29, 5.84], [8.44, 9.81, 8.14], [1.96, 8.38, 10.65], [4.87, 7.55, 3.93], [10.01, 0.54, 1.5], [6.08, 8.26, 8.5], [10.77, 7.88, 3.76], [4.04, 1.87, 3.1], [4.71, 3.67, 6.42], [10.51, 10.52, 3.72], [10.71, 9.48, 0.02], [5.51, 11.31, 7.04], [7.58, 5.61, 4.35], [11.08, 7.51, 9.2], [0.61, 0.78, 10.96], [3.15, 6.23, 5.87], [0.92, 5.4, 4.62], [9.48, 9.19, 5.71], [5.92, 10.29, 4.54], [4.16, 1.86, 8.73], [0.98, 1.93, 8.29], [10.7, 3.9, 2.5], [3.14, 1.96, 11.29], [4.53, 9.57, 10.56], [6.57, 0.29, 9.67], [2.17, 7.78, 3.7], [0.4, 10.23, 8.96], [10.48, 0.33, 6.98], [6.09, 1.91, 4.89], [2.13, 11.21, 7.01], [7.04, 7.59, 6.32], [1.9, 4.05, 6.71], [1.22, 4.07, 0.07], [7.34, 9.16, 10.77], [2.64, 10.62, 1.02], [0.82, 2.22, 4.57], [9.64, 6.56, 5.72], [7.87, 4.55, 1.8], [8.0, 10.95, 2.81], [3.89, 4.24, 1.23], [5.68, 5.63, 8.31], [8.72, 2.8, 11.09], [0.61, 6.26, 1.86], [5.26, 6.9, 10.82], [1.52, 1.58, 2.25], [0.7, 9.33, 5.61], [10.14, 3.67, 5.87], [5.9, 6.41, 1.95], [7.0, 2.27, 8.08], [3.48, 9.06, 5.88], [3.17, 4.04, 4.3], [9.5, 1.66, 3.75], [5.95, 9.08, 2.05]], "Si": [[9.49, 0.23, 2.99], [2.33, 4.89, 5.39], [5.05, 7.75, 2.32], [10.74, 9.23, 4.66]], "Ti": [[10.65, 3.0, 4.08], [11.2, 4.85, 1.02]], "Zn": [[8.1, 1.98, 9.58], [3.06, 2.5, 7.31], [0.23, 3.35, 7.31], [6.3, 3.9, 7.3]]}}, "density": {"method": "The volume that VASP's r²SCAN+rVV10 gave after the learned potential's quench.", "known_error": "It was 4% from the measured density (root mean square) in 45 oxide glasses and dense films.", "g_per_cm3": 3.82}, "thermal_conductivity": {"method": "Calculated by the harmonic theory of Allen and Feldman, in r²SCAN+rVV10 without spin, by our plane-wave PAW DFT code. That relaxed the cell's atoms again at its volume, to 0.003 eV/Å, and found its force constants by perturbation theory, at 500 eV and Γ. They were interpolated to 4×4×4 wavevectors, with the long-ranged forces of the Born charges. A mode's diffusivity sums its couplings to the others by the heat flux, and we gave that sum's delta function a Gaussian's standard deviation of 1.1 meV, which is four spacings of the lower half of the modes. The modes have Bose–Einstein statistics, and the structure is frozen at every temperature. Anharmonicity, the long free paths of sound waves, any electrons' heat and a film's interfaces are left out.", "known_error": "It usually reads low, and it failed its check on films. For about 55 bulk oxide glasses at room temperature, it gave a median 0.8 of the measured value, and 0.65 to 1.1 for eight in ten. About a quarter of those were measured as diffusivities, which we multiplied by our own heat capacities. For 19 oxide and nitride films the median was 0.8 too, but that range was 0.5 to 1.6, and it predicted the changes between one laboratory's films no better than assuming none. In–Zn and In–Ga–Zn oxides read 0.45 to 0.75, and no oxide of Hf or Zr could be checked. Other temperatures are nearly unchecked, and the cold values can be much lower still, as Si₃N₄'s was at 100 K.", "at_300_k_w_per_m_k": 0.612, "along_x_y_and_z_at_300_k_w_per_m_k": [0.572, 0.662, 0.601], "by_temperature_w_per_m_k": {"100 K": 0.376, "150 K": 0.478, "200 K": 0.539, "250 K": 0.581, "300 K": 0.612, "400 K": 0.653, "500 K": 0.677, "600 K": 0.693}}, "dielectric_response": {"method": "Perturbation theory in r²SCAN+rVV10 by our DFT code, on a shifted 2×2×2 mesh, with the ions' part from the harmonic modes at Γ. One soft mode can dominate that part in a cell.", "known_error": "These weren't themselves checked against measurements. In 356 oxide cells both constants were a median 2% above those of a method in VASP, whose static constant erred by about 25% against measured oxides. That one was 1.6 to 1.8 times too high for five of nine films with much La or Zr, and only 0.4 to 0.6 of the four highest measured constants, those of Nb₂O₅, SrTa₂O₆, LaLuO₃ and a bismuth borate.", "electronic_dielectric_constant": 2.87, "static_dielectric_constant": 7.33, "mean_born_charges_e": {"Ge": 3.37, "O": -1.73, "Si": 3.35, "Ti": 4.25, "Zn": 2.06}}, "run_times": ["r²SCAN+rVV10 relaxation, perturbation theory with a field and Allen–Feldman sums in our DFT code (101 atoms): 637 s on 16 vCPUs (AMD EPYC)."]}